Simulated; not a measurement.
{"formula": "Ag2CdSiSe3S", "space_group": "Cm", "property": "point defect", "of": {"defect": "Co on Cd's site"}, "method": {"name": "HSE06 supercell at one k-point, with the atoms held where r²SCAN+rVV10 left them after a search in PBEsol, and corrected for its size", "program": "VASP 6.6.1, with our DFT code for the band gap and the permittivities, and pydefect 0.10.1 for the correction", "known_error": "Twelve levels of V to Ni in five semiconductors, none an oxide or halide, lay 0.2 eV too near the valence band on average and up to 0.75."}, "notes": ["Charges from +3 to −3 were calculated, in a supercell of 48 atoms whose images lie 10.8 Å apart. There, at one mean-value k-point, away from Γ, VASP relaxed 35 defect structures with PBEsol, and then, with r²SCAN+rVV10, the best at each charge that the defect held. A relaxation stops, often at its first step in the second functional, once it is predicted to gain under 4 meV more in the first or 8 meV in the second, and that gain is counted. One that runs out of steps may have up to 50 meV left. The size correction (after Kumagai and Oba) uses a static permittivity of 8.9 to 10.6 by axis.", "VASP then ran HSE06 on five of the defect's structures and on the perfect cell, with the atoms held. Those are the states that were stable in r²SCAN or might become so, with any other spin that lay lowest in PBEsol but that neither of the two could hold, and the hybrid hasn't tested any other charge. The valence-band top is the perfect cell's highest level, moved by r²SCAN's step from its k-point to the true top, and the gap of 1.5 eV is HSE06's by our DFT code.", "Only the nearest neighbours are listed, so longer bonds may be left out.", "The remaining notes are on the crystal's structure and ground state.", "r²SCAN+rVV10 puts Cu's and Ag's filled d levels too high, so such a compound's gap is typically 0.6 to 1.1 eV too narrow, and can close."], "caution": "Some of these results are doubtful; see the notes after them.", "structure": {"cell": {"a": 8.05, "b": 8.149, "c": 7.134, "beta": 123.69}, "sites": [["Ag", "4b", 0, 0.2303, 0], ["Cd", "2a", 0.5122, 0, 0.4839], ["Si", "2a", 1.0114, 0, 0.4836], ["Se", "2a", 0.6703, 0, 0.2408], ["Se", "4b", 0.1157, 0.2221, 0.7178], ["S", "2a", 0.1257, 0, 0.2758]], "relaxed_in": "r²SCAN+rVV10", "starting_structure": "a calculated one from the Open Quantum Materials Database"}, "values": {"host_band_gap_eV": 1.52, "stable_charges": null, "transition_levels": [{"charges": "+1/0", "above_valence_band_eV": null, "below_conduction_band_eV": null}, {"charges": "0/-1", "above_valence_band_eV": 1.28, "below_conduction_band_eV": 0.23}]}, "ground_state": {"method": "r²SCAN+rVV10", "program": "our DFT code", "energy_above_hull_meV_per_atom": 43, "magnetic_order": "none"}, "notes_on_the_results": {"notes": ["A carrier is widely spread in the hybrid. In so small a cell its exchange with itself and the size correction then make its level too deep, so that isn't settled.", "As the Fermi level rises through the gap, the defect's charge seems to go from +1 to 0, then −1. (+1/0) isn't settled, and came out 0.21 eV above the valence-band top and 1.31 eV below the conduction-band bottom. (0/−1) lies 1.28 eV above the valence-band top and 0.23 eV below the conduction-band bottom.", "Counting from the valence-band top, the study from r²SCAN+rVV10's energies, in the same gap, has (0/−1) at 1.13 eV.", "At a charge of +1, with four unpaired electrons and 72% of the atoms' spin on one Co, it has 1 S at 2.31 Å and 3 Se at 2.42 Å, where Cd had 1 S at 2.60 Å and 3 Se at 2.66 Å. At a charge of 0, with three unpaired electrons and 91% of the atoms' spin on one Co, it has 1 S at 2.28 Å and 3 Se at 2.41 to 2.50 Å, where Cd had 1 S at 2.60 Å and 3 Se at 2.66 Å, and lies 0.3 Å off the site. At a charge of −1, with two unpaired electrons and 97% of the atoms' spin on one Co, it has 1 S at 2.26 Å and 3 Se at 2.42 to 2.49 Å, where Cd had 1 S at 2.60 Å and 3 Se at 2.66 Å, and lies 0.3 Å off the site.", "In HSE06 some of the charge is in a band at a charge of +3 and −3, so those are left out.", "At a charge of +1 a carrier has a wide orbital, which in so small a cell gains up to 0.11 eV too much by exchange with itself, so it may be bound that much less.", "At a charge of +3 at least one starting structure didn't settle, or rearranged the whole cell, and is left out. Where Co has a partly filled d or f shell, its levels are less sure, since its structures and spins come from semilocal functionals, and a hybrid too can misplace such a shell."]}, "run_times": {"this_property": ["Our DFT code, r²SCAN single point, 2 runs (8 atoms): 14 s (60 k-points) and 16 s (200 k-points) on 4 vCPUs.", "Our DFT code, r²SCAN single point with band energies, 3 runs (8 atoms): from 15 s (128 k-points, bands at 10 k-points) to 46 s (128 k-points, bands at 173 k-points) on 4 vCPUs, summing to 81 s.", "Our DFT code, HSE06 single point with band energies (8 atoms, 75 k-points, bands at 2 k-points): 1.7 min on 16 vCPUs (AMD EPYC).", "Our DFT code, r²SCAN DFPT Γ-point phonons, permittivity and Born charges with their ground state (8 atoms, 128 k-points, 432-point k-mesh for the density and further k-points of its own for the field's response): 2.0 min on 16 vCPUs (AMD EPYC).", "pydefect, finite-size charge corrections, 43 runs: 2 to 3 s each on 4 vCPUs (AMD EPYC), summing to 1.8 min.", "Its runs, timed or not, include those on the perfect crystal, and the semilocal search for the defect's structures."]}}